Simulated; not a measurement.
{"formula": "NiIr2F9", "space_group": "P321", "property": "plasma frequency and Fermi velocity", "method": {"name": "r²SCAN+U (U = 2.4 eV on Ni)", "program": "The DFT code and BoltzTraP2 26.3.1", "known_error": "In our tests on 28 metals, its plasma frequencies missed the measured ones by 13% in the median and were mostly too high, most of all in the magnets Fe and FeSn, at 1.7 and 2.6 times the measured."}, "notes": ["BoltzTraP2 interpolated the bands from 423 irreducible k-points. The sums over the Fermi surface are at 300 K, without spin–orbit coupling. The plasma frequency is Drude's, unscreened. All electrons are taken to have one mean free path λ, which isn't calculated. Correlations that make electrons heavier are left out.", "These figures depend on the U, and this method can leave a real Mott insulator metallic.", "These are the figures of the magnetic order that is given, and can change much with that order.", "The remaining notes are on the crystal's structure and ground state.", "r²SCAN+U can choose the wrong magnetic order, or give one to a crystal that really has none."], "caution": "The crystal's structure or ground state is in some doubt; see the notes after the results.", "structure": {"cell": {"a": 4.969, "c": 7.185}, "sites": [["Ni", "1a", 0, 0, 0], ["Ir", "2d", "1/3", "2/3", 0.3376], ["F", "3f", 0.6522, 0, 0.5], ["F", "6g", 0.0382, 0.3358, 0.1769]], "relaxed_in": "r²SCAN+U (U = 2.4 eV on Ni)", "starting_structure": "a calculated one, made by putting other elements into a structure from the Materials Project or the Crystallography Open Database and relaxing it with the learned potential PET-OMat"}, "values": {"plasma_frequency_eV": 0.29, "rms_fermi_velocity_1e5_m_per_s": 0.48, "resistivity_times_mean_free_path_1e-16_ohm_m2": 315, "lowest_plasma_frequency_eV": 0.26, "highest_plasma_frequency_eV": 0.3, "resistivity_times_mean_free_path_along_best_axis_1e-16_ohm_m2": 299, "resistivity_times_mean_free_path_along_worst_axis_1e-16_ohm_m2": 353, "spin_polarisation_of_current_percent": 100}, "ground_state": {"method": "r²SCAN+U", "program": "dft", "energy_above_hull_meV_per_atom": 56, "magnetic_order": "ferrimagnetic"}, "notes_on_the_results": {"notes": ["The plasma frequency is 0.30 eV in the ab plane and 0.26 along c, with a root mean square of 0.29.", "The resistivity times λ is 299 × 10⁻¹⁶ Ω m² in the ab plane and 353 along c, with a harmonic mean of 315.", "The mean plasma frequency is 0.29 eV for the majority spin and 0.00 eV for the minority spin, which add in squares. In these sums the two spins have 0.17 and 0.00 states per eV and atom. With one relaxation time, the current's spin polarisation is 100%, in favour of the majority spin.", "The remaining notes are on the crystal's structure and ground state.", "The ground state's Fermi level lies about 0.2 eV below a gap of about 1.9 eV, with 1 hole between them for every 12 atoms.", "The crystal comes out as a metal with its U, which suits insulators: a U favours moments, and an order of charges or orbitals that would open a gap can be missed.", "Spin–orbit coupling takes the ground state's density of states at the Fermi level from 0.28 to 0.44 per eV per atom."]}, "run_times": {"this_property": ["r²SCAN+U single point with band energies, 5 runs (12 atoms, 800 k-points, spin-polarised): from 28 s (bands at 80 k-points) to 44 s (bands at 423 k-points) on 16 vCPUs (AMD EPYC), summing to 3.1 min.", "BoltzTraP2, band interpolation and Boltzmann transport, 3 runs (12 atoms, 6 bands): from 4 s (80 irreducible k-points) to 5 s (423 irreducible k-points) on 4 vCPUs (AMD EPYC), summing to 13 s.", "Together these used 50 vCPU-minutes."]}}